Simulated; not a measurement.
{"formula": "Ba2TiOF6", "space_group": "Cc", "property": "phonon spectrum", "method": {"name": "harmonic phonons by finite displacements in r²SCAN", "program": "The DFT code for the forces and phonopy 4.13 for the interpolation, with our own scripts for the force constants and sums", "known_error": "In our tests of r²SCAN on insulators without moments, the highest optical frequency at Γ, without any longitudinal shift, was typically 1.3% from the measured one (91 crystals) and the entropy at 298 K 1.2% (62), with nine in ten within about 6 and 4%, but one soft polar mode was 30% too low."}, "notes": ["The force constants are from frozen waves at 6 distinct wavevectors, on a superlattice that is at least 14 Å across.", "The LO–TO splitting is from Born charges and ε∞ found by perturbation theory with r²SCAN.", "The optical frequencies at Γ are without the shift of the longitudinal modes.", "The sums over the modes are given whether or not the crystal survives to each temperature, and leave out anharmonicity and thermal expansion.", "An instability between the calculated wavevectors could be missed, as could a weak one to a uniform strain.", "The Debye temperature is that of a Debye spectrum with the same mean frequency, and can lie far from the usual one, which rests on the sound waves.", "The dispersion's lines are in the reciprocal axes of the conventional cell, and run from Γ up to the wave that doubles the primitive cell. A point with * is interpolated, which is least sure for the lowest branches, and can make a real mode imaginary. At ζ = 0 the longitudinal modes have their shift for that direction.", "Wavevectors q are in the reciprocal axes of the conventional cell.", "The remaining notes are on the crystal's structure and ground state.", "In a wide-gap oxide of Ti, V, Nb, Ta, Mo or W, the gap in r²SCAN is typically 0 to 15% below the measured edge of absorption, by our tests."], "values": {"has_imaginary_modes": false, "highest_frequency_cm-1": 916, "optical_frequencies_at_gamma_cm-1": [66, 70, 81, 82, 91, 94, 96, 100, 105, 111, 113, 120, 130, 136, 138, 139, 147, 148, 153, 163, 165, 167, 187, 187, 201, 201, 205, 208, 214, 214, 221, 228, 230, 231, 245, 251, 272, 279, 289, 298, 323, 324, 337, 344, 372, 383, 394, 401, 433, 484, 505, 510, 514, 539, 546, 660, 910], "highest_longitudinal_frequency_at_gamma_cm-1": 912, "frequencies_at_zone_boundary_cm-1": {"q = (1/2, 1/2, 0)": [42, 55, 57, 60, 69, 81, 83, 88, 94, 97, 107, 108, 111, 115, 119, 123, 129, 135, 144, 147, 152, 157, 160, 168, 175, 184, 189, 193, 204, 209, 212, 215, 220, 226, 230, 238, 247, 248, 268, 272, 279, 296, 305, 319, 328, 333, 350, 366, 384, 395, 416, 427, 481, 494, 511, 531, 545, 604, 659, 913], "q = (1/2, 1/2, 1/2)": [54, 60, 64, 71, 73, 74, 77, 80, 90, 96, 99, 111, 114, 116, 119, 123, 126, 138, 146, 150, 151, 161, 164, 168, 176, 178, 193, 199, 202, 205, 211, 215, 224, 226, 231, 239, 243, 261, 263, 268, 286, 301, 316, 328, 331, 337, 352, 361, 383, 397, 408, 422, 482, 497, 518, 527, 534, 546, 862, 871], "q = (0, 0, 1/2)": [59, 59, 64, 64, 77, 77, 86, 86, 92, 92, 99, 99, 115, 115, 121, 121, 132, 132, 150, 150, 151, 151, 167, 167, 177, 177, 193, 193, 206, 206, 210, 210, 225, 225, 243, 243, 254, 254, 267, 267, 298, 298, 318, 318, 332, 332, 355, 355, 389, 389, 414, 414, 499, 499, 516, 516, 540, 540, 866, 866], "q = (1, 0, 1/2)": [60, 60, 63, 63, 73, 73, 79, 79, 91, 91, 106, 106, 115, 115, 122, 122, 136, 136, 142, 142, 151, 151, 167, 167, 185, 185, 196, 196, 207, 207, 215, 215, 223, 223, 231, 231, 244, 244, 264, 264, 290, 290, 327, 327, 335, 335, 360, 360, 388, 388, 416, 416, 484, 484, 522, 522, 544, 544, 866, 866], "q = (1, 0, 0)": [64, 66, 70, 73, 75, 80, 82, 84, 88, 94, 103, 105, 115, 117, 122, 123, 128, 138, 139, 150, 152, 154, 159, 160, 177, 179, 192, 197, 200, 210, 210, 213, 213, 236, 237, 240, 247, 250, 270, 274, 279, 282, 299, 309, 332, 339, 352, 359, 383, 403, 409, 427, 484, 485, 515, 546, 571, 572, 659, 916]}, "dispersion_cm-1": {"(ζ, 0, 0)": {"ζ = 0": [0, 0, 0, 66, 72, 82, 87, 91, 94, 100, 100, 105, 111, 120, 122, 131, 138, 138, 139, 148, 152, 153, 163, 165, 170, 187, 199, 201, 205, 207, 213, 214, 218, 221, 229, 231, 244, 251, 262, 272, 281, 291, 298, 324, 325, 337, 349, 372, 383, 394, 401, 433, 498, 505, 510, 531, 546, 596, 660, 910], "ζ = 1/2*": [43, 46, 63, 66, 71, 78, 81, 85, 88, 97, 102, 111, 118, 119, 120, 127, 132, 135, 139, 147, 152, 154, 159, 168, 174, 181, 191, 198, 207, 208, 212, 214, 218, 229, 234, 238, 246, 257, 258, 272, 279, 290, 294, 324, 331, 331, 351, 366, 384, 397, 412, 416, 491, 499, 524, 533, 555, 584, 659, 913], "ζ = 1": [64, 66, 70, 73, 75, 80, 82, 84, 88, 94, 103, 105, 115, 117, 122, 123, 128, 138, 139, 150, 152, 154, 159, 160, 177, 179, 192, 197, 200, 210, 210, 213, 213, 236, 237, 240, 247, 250, 270, 274, 279, 282, 299, 309, 332, 339, 352, 359, 383, 403, 409, 427, 484, 485, 515, 546, 571, 572, 659, 916]}, "(0, ζ, 0)": {"ζ = 0": [0, 0, 0, 67, 70, 81, 82, 91, 94, 96, 100, 106, 113, 120, 130, 130, 136, 139, 146, 147, 152, 157, 163, 166, 167, 187, 187, 201, 201, 208, 210, 214, 215, 228, 229, 231, 245, 247, 265, 279, 286, 289, 298, 323, 325, 337, 344, 372, 383, 397, 401, 439, 483, 509, 514, 534, 539, 599, 660, 912], "ζ = 1/2*": [43, 44, 67, 69, 72, 77, 80, 87, 89, 94, 103, 107, 115, 117, 123, 127, 130, 138, 140, 149, 152, 154, 160, 170, 173, 178, 185, 197, 206, 207, 214, 215, 220, 226, 234, 240, 246, 250, 262, 276, 281, 283, 307, 316, 329, 334, 347, 367, 384, 399, 408, 422, 487, 500, 516, 540, 550, 588, 659, 914], "ζ = 1": [64, 66, 70, 73, 75, 80, 82, 84, 88, 94, 103, 105, 115, 117, 122, 123, 128, 138, 139, 150, 152, 154, 159, 160, 177, 179, 192, 197, 200, 210, 210, 213, 213, 236, 237, 240, 247, 250, 270, 274, 279, 282, 299, 309, 332, 339, 352, 359, 383, 403, 409, 427, 484, 485, 515, 546, 571, 572, 659, 916]}, "(0, 0, ζ)": {"ζ = 0": [0, 0, 0, 66, 71, 82, 88, 91, 95, 98, 100, 105, 111, 113, 120, 130, 136, 138, 142, 147, 148, 153, 165, 166, 168, 187, 189, 201, 205, 207, 212, 214, 221, 221, 229, 230, 239, 251, 253, 272, 287, 298, 311, 324, 337, 340, 352, 372, 389, 394, 402, 433, 504, 505, 510, 519, 539, 546, 774, 910], "ζ = 1/4*": [34, 36, 63, 68, 71, 78, 85, 90, 91, 95, 98, 106, 110, 117, 118, 123, 133, 141, 142, 147, 148, 154, 166, 166, 178, 182, 189, 197, 201, 205, 211, 215, 219, 229, 235, 239, 244, 252, 259, 272, 291, 297, 312, 325, 333, 336, 354, 366, 388, 393, 406, 425, 498, 509, 511, 515, 539, 545, 806, 903], "ζ = 1/2": [59, 59, 64, 64, 77, 77, 86, 86, 92, 92, 99, 99, 115, 115, 121, 121, 132, 132, 150, 150, 151, 151, 167, 167, 177, 177, 193, 193, 206, 206, 210, 210, 225, 225, 243, 243, 254, 254, 267, 267, 298, 298, 318, 318, 332, 332, 355, 355, 389, 389, 414, 414, 499, 499, 516, 516, 540, 540, 866, 866]}}, "density_of_states": {"bin_width_cm-1": 50, "percent_of_modes": [1, 16, 16, 13, 16, 7, 7, 6, 4, 3, 5, 2, 0, 0, 0, 0, 0, 1, 1]}, "mean_frequency_cm-1": 252, "mean_frequency_by_element_cm-1": {"Ba": 100, "Ti": 352, "O": 430, "F": 257}, "debye_temperature_of_the_mean_frequency_K": 484, "widest_gap_cm-1": 55, "branch_groups": [{"branches": 48, "range_cm-1": [0, 372], "kinetic_energy_percent": {"F": 62, "Ba": 25}}, {"branches": 4, "range_cm-1": [381, 439], "kinetic_energy_percent": {"F": 66, "O": 27}}, {"branches": 6, "range_cm-1": [479, 604], "kinetic_energy_percent": {"F": 63, "Ti": 34}}, {"branches": 2, "range_cm-1": [659, 916], "kinetic_energy_percent": {"O": 79, "Ti": 17}}], "zero_point_energy_meV_per_atom": 46.9, "vibrational_free_energy_meV_per_atom": {"50 K": 47, "100 K": 44, "200 K": 29, "298 K": 5, "600 K": -109, "1000 K": -318}, "vibrational_entropy_J_per_K_mol_atoms": {"50 K": 2.7, "100 K": 8.7, "200 K": 19.5, "298 K": 27.6, "600 K": 43.6, "1000 K": 56.0}, "isochoric_heat_capacity_J_per_K_mol_atoms": {"50 K": 5.4, "100 K": 12.1, "200 K": 18.8, "298 K": 21.5, "600 K": 23.9, "1000 K": 24.6}, "isochoric_specific_heat_at_298_K_J_per_g_K": 0.475, "mean_on_site_force_constant_N_per_m": {"Ba": 100, "Ti": 468, "O": 242, "F": 92}, "rms_displacement_along_one_axis_at_298_K_Å": {"Ba": 0.095, "Ti": 0.082, "O": 0.115, "F": 0.119}, "rms_displacement_along_one_axis_at_0_K_Å": {"Ba": 0.038, "Ti": 0.041, "O": 0.064, "F": 0.067}, "rms_displacement_by_axis_at_298_K_Å": {"Ba": {"a": 0.094, "b": 0.096, "c": 0.09}, "Ti": {"a": 0.082, "b": 0.084, "c": 0.074}, "O": {"a": 0.125, "b": 0.111, "c": 0.075}, "F": {"a": 0.119, "b": 0.118, "c": 0.121}}}, "structure": {"cell": {"a": 11.411, "b": 9.306, "c": 7.224, "beta": 126.73}, "sites": [["Ba", "4a", 0, 0.1203, 0], ["Ba", "4a", 0.2027, 0.3265, 0.655], ["Ti", "4a", 0.3767, 0.0063, 0.569], ["O", "4a", 0.3723, 0.0632, 0.7934], ["F", "4a", 0.0018, 0.1456, 0.3719], ["F", "4a", 0.0584, 0.4053, 0.1771], ["F", "4a", 0.1872, 0.0863, 0.8903], ["F", "4a", 0.2814, 0.1823, 0.3906], ["F", "4a", 0.3165, 0.4585, 0.0477], ["F", "4a", 0.4769, 0.1687, 0.209]], "relaxed_in": "r²SCAN", "starting_structure": "a measured one from the Crystallography Open Database"}, "ground_state": {"method": "r²SCAN", "program": "dft", "energy_above_hull_meV_per_atom": 7, "magnetic_order": "none"}, "notes_on_the_results": {"notes": ["The zone's boundary is listed only where a wave doubles the cell. The softest mode there has 60% of its kinetic energy on Ba, 20% on F and 14% on Ti."]}, "run_times": {"this_property": ["r²SCAN single point, 61 runs (20 atoms, 32 k-points): 18 to 26 s each on 4 vCPUs (AMD EPYC), summing to 22 min.", "r²SCAN single point, 210 runs (40 atoms, 16 k-points): 11 to 22 s each on 16 vCPUs (AMD EPYC), summing to 56 min.", "r²SCAN DFPT permittivity and Born charges with their ground state (20 atoms, 32 k-points, further k-points of its own for the field's response): 19 s on 16 vCPUs (AMD EPYC).", "phonopy, phonon spectrum and thermal properties from given force constants (20 atoms): 16 s on 4 vCPUs (Intel Xeon).", "phonopy, phonon density of states from given force constants (20 atoms): 6 s on 4 vCPUs (Intel Xeon).", "phonopy, phonon dispersion from given force constants (20 atoms): 1 s on 4 vCPUs (Intel Xeon).", "Together these used 17 vCPU-hours."]}}